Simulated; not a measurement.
{"formula": "NbFeGe", "space_group": "P4/nmm", "property": "plasma frequency and Fermi velocity", "method": {"name": "r²SCAN", "program": "The DFT code and BoltzTraP2 26.3.1", "known_error": "In our tests on 28 metals, its plasma frequencies missed the measured ones by 13% in the median and were mostly too high, most of all in the magnets Fe and FeSn, at 1.7 and 2.6 times the measured."}, "notes": ["BoltzTraP2 interpolated the bands from 300 irreducible k-points. The sums over the Fermi surface are at 300 K, without spin–orbit coupling. The plasma frequency is Drude's, unscreened. All electrons are taken to have one mean free path λ, which isn't calculated. Correlations that make electrons heavier are left out.", "These are the figures of the magnetic order that is given, and can change much with that order.", "The remaining notes are on the crystal's structure and ground state.", "r²SCAN can give a metal moments that are too large, or that the real one lacks, and can choose the wrong order."], "structure": {"origin_choice": 2, "cell": {"a": 3.586, "c": 6.947}, "sites": [["Nb", "2c", 0.25, 0.25, 0.3661], ["Fe", "2a", 0.75, 0.25, 0], ["Ge", "2c", 0.25, 0.25, 0.7516]], "relaxed_in": "r²SCAN", "starting_structure": "a calculated one from the Alexandria database"}, "values": {"plasma_frequency_eV": 2.53, "rms_fermi_velocity_1e5_m_per_s": 2.93, "resistivity_times_mean_free_path_1e-16_ohm_m2": 24.8, "lowest_plasma_frequency_eV": 2.35, "highest_plasma_frequency_eV": 2.62, "resistivity_times_mean_free_path_along_best_axis_1e-16_ohm_m2": 22.0, "resistivity_times_mean_free_path_along_worst_axis_1e-16_ohm_m2": 33.5}, "ground_state": {"method": "r²SCAN", "program": "dft", "energy_above_hull_meV_per_atom": 0, "magnetic_order": "antiferromagnetic"}, "notes_on_the_results": {"notes": ["The plasma frequency is 2.62 eV in the ab plane and 2.35 along c, with a root mean square of 2.53. On their own k-mesh, these sums have 0.43 states per eV and atom at the Fermi level.", "The resistivity times λ is 22.0 × 10⁻¹⁶ Ω m² in the ab plane and 33.5 along c, with a harmonic mean of 24.8."]}, "run_times": {"this_property": ["r²SCAN single point with band energies, 5 runs (12 atoms, 484 k-points, spin-polarised): from 7 s (bands at 56 k-points) to 93 s (bands at 320 k-points) on 16 vCPUs, summing to 2.9 min.", "BoltzTraP2, band interpolation and Boltzmann transport, 3 runs (12 atoms, 14 bands): from 3 s (56 irreducible k-points) to 5 s (128 irreducible k-points) on 4 vCPUs (AMD EPYC), summing to 12 s.", "Together these used 47 vCPU-minutes."]}}